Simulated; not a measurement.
{"formula": "SrUF6", "space_group": "Fm-3m", "property": "band gap", "method": {"name": "HSE06, without phonons or spin–orbit coupling", "program": "dft", "known_error": "We have no test on such magnets, and in our tests on four magnetic dioxides of actinides HSE06 missed the measured gap by 0.3 eV on average."}, "notes": ["Spin–orbit coupling, which is left out, splits a partly filled f shell, and may change this gap markedly.", "The remaining notes are on the crystal's structure and ground state.", "The ground state's moments on uranium are the spins alone, without the orbital moments that spin–orbit coupling brings. The real moments on uranium, and their order, may be quite different, or they may vanish.", "An order of f orbitals can distort a crystal far more here than it really does.", "r²SCAN+U can choose the wrong magnetic order, or give one to a crystal that really has none."], "caution": "Some of these results are doubtful; see the notes after them.", "structure": {"cell": {"a": 9.212}, "sites": [["Sr", "4a", 0, 0, 0], ["U", "4b", 0.5, 0.5, 0.5], ["F", "24e", 0.2624, 0, 0]], "relaxed_in": "r²SCAN+U (U = 1 eV on uranium)", "starting_structure": "a calculated one from the Alexandria database"}, "values": {"band_gap_eV": 3.62, "gap_type": "direct", "valence_top_at": "L", "conduction_bottom_at": "L", "least_direct_gap_eV": 3.62, "band_gap_with_spin_orbit_eV": null, "sizes_of_the_largest_moments_within_atomic_spheres_μB": {"U": 1.67}}, "ground_state": {"method": "r²SCAN+U", "program": "dft", "energy_above_hull_meV_per_atom": 98, "band_gap_eV": 2.22, "band_gap_with_spin_orbit_eV": 1.96, "magnetic_order": "ferromagnetic", "kind_of_order_is_decided_in_this_method": false}, "notes_on_the_results": {"notes": ["Both edges belong to the majority spin.", "HSE06's state is the lower of two that were found with the d or f orbitals filled differently, by 115 meV per atom.", "HSE06 with spin–orbit coupling isn't set up here for magnets. The change that the coupling makes in r²SCAN+U would leave a gap of 3.36 eV, but what it does to this partly filled shell there needn't hold in HSE06.", "The remaining notes are on the crystal's structure and ground state.", "The magnetic order is undecided, since the lowest states are too close to rank with confidence.", "An order of the f orbitals strains the crystal by up to 2.0% and shifts atoms by up to 0.02 Å, which is averaged out in the structure that is given."]}, "run_times": {"this_property": ["HSE06 single point with band energies, 2 runs (8 atoms, 50 k-points, bands at 3 k-points, spin-polarised): 75 s to 1.7 min each on 16 vCPUs (Intel Xeon).", "PBEsol+U single point, 2 runs (8 atoms, 16 k-points, spin-polarised): 6 s each on 4 vCPUs (Intel Xeon).", "PBEsol+U search for the lowest filling of the orbitals (8 atoms, 16 k-points, spin-polarised, light settings): 14 s on 4 vCPUs (Intel Xeon).", "Together these used 49 vCPU-minutes."]}}